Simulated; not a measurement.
{"formula": "CaPuO2Br", "space_group": "P2_1/m", "property": "electric field gradients and quadrupole couplings", "method": {"name": "r²SCAN+U (U = 1 eV on Pu)", "program": "dft", "known_error": "In our tests on 74 crystals, none a known magnet or with a U, 83 quadrupole couplings lay typically 10% from the measured ones, but small ones can be far off, and in four salts with nearly degenerate d orbitals Fe's Mössbauer splittings were mostly 1.6 to 3 times too large."}, "notes": ["The gradients are for atoms at rest. Vzz is the tensor's principal value of largest size. A coupling is the size of eQVzz/h, for the isotope's tabulated quadrupole moment Q (Stone, IAEA, INDC(NDS)-0833, 2021). A site's number counts its element's sites in the structure's order.", "Spin–orbit coupling is left out, which can move the gradients at and beside Pu. In our tests it moved some heavy elements' by next to nothing, and Bi's in Bi₂Se₃ by over half.", "The gradients are those of the magnetic state, whose order, uneven filling of the orbitals or slight distortion can give a site a gradient or an asymmetry that the structure's symmetry forbids. Where it makes a site's atoms differ, the largest is given. An NQR line leaves out the hyperfine field of that order, which would split it.", "The remaining notes are on the crystal's structure and ground state.", "With spin–orbit coupling a gap in r²SCAN+U is usually too narrow, so it needn't be nearer the real one than the gap without.", "r²SCAN+U can choose the wrong magnetic order, or give one to a crystal that really has none."], "caution": "Some of these results are doubtful; see the notes after them.", "values": {"sites": {"Ca": {"Vzz_1e21_V_per_m2": 5.01, "asymmetry": 0.29, "isotope": "43Ca", "quadrupole_coupling_size_MHz": 4.94, "highest_NQR_line_MHz": 1.05}, "Pu": {"Vzz_1e21_V_per_m2": null}, "O1": {"Vzz_1e21_V_per_m2": 0.53, "asymmetry": 0.84, "isotope": "17O", "quadrupole_coupling_size_MHz": 0.328, "highest_NQR_line_MHz": 0.089}, "O2": {"Vzz_1e21_V_per_m2": 1.49, "asymmetry": 0.42, "isotope": "17O", "quadrupole_coupling_size_MHz": 0.921, "highest_NQR_line_MHz": 0.268}, "Br": {"Vzz_1e21_V_per_m2": 3.41, "asymmetry": 0.4, "Vzz_axis": "along c", "isotope": "79Br", "quadrupole_coupling_size_MHz": 25.5, "highest_NQR_line_MHz": 13.1}}}, "structure": {"cell": {"a": 6.693, "b": 4.216, "c": 7.87, "beta": 103.9}, "sites": [["Ca", "2e", 0.1403, 0.25, 0.4044], ["Pu", "2e", 0.1702, 0.25, 0.9069], ["O", "2e", 0.9684, 0.25, 0.1069], ["O", "2e", 0.9923, 0.25, 0.6359], ["Br", "2e", 0.5272, 0.25, 0.2589]], "relaxed_in": "r²SCAN+U (U = 1 eV on Pu)", "starting_structure": "a calculated one from the Open Quantum Materials Database"}, "ground_state": {"method": "r²SCAN+U", "program": "dft", "energy_above_hull_meV_per_atom": 21, "magnetic_order": "antiferromagnetic"}, "notes_on_the_results": {"notes": ["In 10²¹ V/m², Vzz comes out as +25.2 (asymmetry 0.48) at Pu. That isn't given as a value, since the f shell may be partly filled, and this calculation can't be relied on for which of its orbitals are filled.", "By Löwdin's projections, Br's p orbital along the axis of Vzz holds 1.80 electrons, and the two across it 1.81 each on average. These counts move charge from anions to cations, so they compare only between sites with like neighbours, and to about 0.03 electron. In our tests an imbalance of under 0.2 electron followed the gradient poorly.", "Where the asymmetry is near 1, Vzz's sign and axis say little.", "The remaining notes are on the crystal's structure and ground state.", "The ground state's moments on plutonium are the spins alone, without the orbital moments that spin–orbit coupling brings. The real moments on plutonium, and their order, may be quite different, or they may vanish.", "An order of the f orbitals shifts atoms by up to 0.05 Å, which is averaged out in the structure that is given.", "The electrons with a U may settle in several states, and this is the lowest that a search found in this cell."]}, "run_times": {"this_property": ["r²SCAN+U single point with electric field gradients (20 atoms, 96 k-points, spin-polarised): 29 s on 16 vCPUs (AMD EPYC).", "r²SCAN+U single point (20 atoms, 96 k-points, spin-polarised): 33 s on 16 vCPUs (AMD EPYC).", "Together these used 17 vCPU-minutes."]}}